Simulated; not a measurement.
{"formula": "Ag2NiF4", "space_group": "Pbam", "property": "band gap", "method": {"name": "HSE06, without phonons or spin–orbit coupling", "program": "dft", "known_error": "In our tests on 44 magnetic insulators of 3d metals, HSE06 missed the measured gap, mostly an edge of absorption, by 0.7 eV on average, and was usually too wide."}, "notes": ["Excitations within a partly filled d shell can absorb light far below this gap.", "Coordinates of k are in the reciprocal axes of the conventional cell.", "The remaining notes are on the crystal's structure and ground state.", "r²SCAN+U can choose the wrong magnetic order, or give one to a crystal that really has none."], "caution": "The crystal's structure or ground state is in some doubt; see the notes after the results.", "values": {"band_gap_eV": 2.69, "gap_type": "indirect", "valence_top_at": "zone-boundary point k = (0, 0, 0.5)", "conduction_bottom_at": "Γ", "least_direct_gap_eV": 2.86, "least_direct_gap_at": "Γ", "sizes_of_the_largest_moments_within_atomic_spheres_μB": {"Ni": 1.75}}, "structure": {"cell": {"a": 6.213, "b": 9.48, "c": 3.064}, "sites": [["Ag", "4g", 0.0433, 0.3444, 0], ["Ni", "2b", 0, 0, 0.5], ["F", "4g", 0.1891, 0.0647, 0], ["F", "4h", 0.1548, 0.8177, 0.5]], "relaxed_in": "r²SCAN+U (U = 2.4 eV on Ni)", "starting_structure": "a calculated one from the Alexandria database"}, "ground_state": {"method": "r²SCAN+U", "program": "dft", "energy_above_hull_meV_per_atom": 1, "band_gap_eV": 1.38, "magnetic_order": "antiferromagnetic", "kind_of_order_is_decided_in_this_method": false}, "notes_on_the_results": {"notes": ["The remaining notes are on the crystal's structure and ground state.", "The magnetic order is undecided, since the lowest states are too close to rank with confidence."]}, "run_times": {"this_property": ["HSE06 single point (14 atoms, 48 k-points, spin-polarised): 47 s on 16 vCPUs (AMD EPYC)."]}}